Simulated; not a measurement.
{"formula": "SrMg3SiN4", "space_group": "I4_1/a", "property": "orbital make-up of the electronic states", "method": {"name": "r²SCAN, with Löwdin's projections of the states", "program": "our DFT code", "known_error": "In our tests on 61 crystals, our DFT code and VASP agreed within 0.05 eV on a centre and 1 point on a share nine times in ten, but another choice of orbitals often changes a share by 10 to 60% of itself, and typically moves a centre by 0.1 eV, or by 0.3 for an early metal's d and 0.7 for a metal's p."}, "notes": ["Our DFT code projects the states on free atoms' orbitals, made orthogonal by Löwdin's method, and our own script averages over energy, so counts and shares are approximate.", "A shell's centre is the mean energy of the middle 80% of its filled states, over all its element's atoms, and its marks are the means around their 10% and 90% points. Its count includes its share of the bonds, so a formally empty shell has one too.", "What a shell has below the lowest energy that is counted, as in the 2s bands of N, O and F, is left out, so its count can be short.", "Energies are from the valence-band top, and states are counted down to −12 eV. A shell may have gaps between its marks, so its centre is a mean and needn't be a level. Weight in a distant band can pull a mark far out, and the centre too.", "The shares of the highest filled and the lowest empty state are means over any states that are degenerate with them. Those within 0.3 eV can differ, since a flatter band nearby can outweigh that state.", "The empty d shell of Sr is projected on for the shares, and not for the counts.", "The d shell of Sr is wide enough to take in part of the neighbours' states, so its weight in the filled states can be too high.", "The remaining notes are on the crystal's structure and ground state.", "The gap in r²SCAN is typically 20 to 30% too narrow, by our tests."], "caution": "Some of these results are doubtful; see the notes after them.", "values": {"filled_shells": {"Si 3p": {"electrons_per_atom": 1.1, "centre_eV": -3.73, "lower_mark_eV": -4.4, "upper_mark_eV": -2.4}, "N 2p": {"electrons_per_atom": 4.9, "centre_eV": -2.04, "lower_mark_eV": -4.6, "upper_mark_eV": -0.5}}, "shares_within_0.3_eV_of_the_valence_band_top_percent": {"N 2p": 93, "Sr 4d": 2, "the rest": 4}, "shares_within_0.3_eV_of_the_conduction_band_bottom_percent": {"N 2p": 8, "Sr 4d": 4, "the rest": 88}, "shares_of_the_highest_filled_state_percent": {"N 2p": 95, "Sr 4d": 1, "the rest": 3}, "shares_of_the_lowest_empty_state_percent": {"N 2p": 4, "Sr 4d": 2, "the rest": 94}}, "structure": {"origin_choice": 2, "cell": {"a": 11.519, "c": 13.543}, "sites": [["Sr", "16f", 0.2393, 0.0113, 0.3248], ["Mg", "16f", 0.0032, 0.3898, 0.8204], ["Mg", "16f", 0.0213, 0.4104, 0.5604], ["Mg", "16f", 0.0264, 0.4044, 0.0621], ["Si", "16f", 0.0358, 0.427, 0.3064], ["N", "16f", 0.0436, 0.096, 0.4171], ["N", "16f", 0.0531, 0.0767, 0.2001], ["N", "16f", 0.0804, 0.0749, 0.6856], ["N", "16f", 0.0934, 0.086, 0.9485]], "relaxed_in": "r²SCAN", "starting_structure": "a measured one from the Crystallography Open Database"}, "ground_state": {"method": "r²SCAN", "program": "our DFT code", "energy_above_hull_meV_per_atom": 0, "magnetic_order": "none"}, "notes_on_the_results": {"notes": ["The rest of the states lies in shells that aren't named, such as most elements' outer s, or in no orbital, as between the atoms. At the conduction-band bottom it is so large that the named shells are a poor description. Most metals' empty p shells aren't projected on, so their neighbours' counts and shares take in part of that weight."]}, "run_times": {"this_property": ["Our DFT code, r²SCAN single point with density of states, 2 runs (72 atoms, 3×3×3 k-mesh, 7×7×7 k-mesh for the density of states): 3.1 min each on 16 vCPUs (AMD EPYC).", "Of these, the runs added for the analysis of the shells (methods run: r²SCAN) used 50 vCPU-minutes.", "Of these, the runs added for the analysis of the band edges (methods run: r²SCAN) used 50 vCPU-minutes.", "A calculation may also rest on runs that weren't added for it."]}}